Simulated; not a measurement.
{"formula": "BaCa(HPO4)2", "space_group": "P2_1/c", "property": "lattice thermal conductivity", "of": {"temperature_K": 600}, "method": {"name": "the phonons' Boltzmann equation with three-phonon, four-phonon and isotope scattering, and wave-like tunnelling between branches, on forces from r²SCAN", "program": "The DFT code, phono3py 4.13 and FourPhonon 1.3, with our own scripts for the force constants", "known_error": "In our tests near 300 K, some in PBEsol, crystals that were too anharmonic for this method or had imaginary modes came out at 0.3 to 4 times the measured value."}, "notes": ["An element's sites are numbered in the order in which the structure lists them.", "Wavevectors q are in the reciprocal axes of the conventional cell.", "The remaining notes are on the crystal's structure and ground state.", "The gap in r²SCAN is typically 20 to 30% too narrow, by our tests."], "caution": "Some of these results are doubtful; see the notes after them.", "values": {"conductivity_W_per_m_K": null}, "structure": {"cell": {"a": 9.855, "b": 7.931, "c": 9.538, "beta": 115.64}, "sites": [["Ba", "4e", 0.2251, 0.1435, 0.0528], ["Ca", "4e", 0.2755, 0.6414, 0.2117], ["H", "4e", 0.0496, 0.6644, 0.3407], ["H", "4e", 0.4912, -0.0275, 0.3745], ["P", "4e", 0.0729, 0.5655, 0.836], ["P", "4e", 0.4988, 0.7395, 0.5751], ["O", "4e", 0.0264, 0.7345, 0.8951], ["O", "4e", 0.0766, 0.5287, 0.2561], ["O", "4e", 0.1412, 0.6095, 0.7245], ["O", "4e", 0.1779, 0.0284, 0.481], ["O", "4e", 0.3509, 0.6627, 0.557], ["O", "4e", 0.3611, 0.1377, 0.8271], ["O", "4e", 0.4859, 0.0892, 0.3283], ["O", "4e", 0.4941, 0.7159, 0.9167]], "relaxed_in": "r²SCAN", "starting_structure": "a measured one from the Crystallography Open Database"}, "ground_state": {"method": "r²SCAN", "program": "dft", "energy_above_hull_meV_per_atom": 0, "magnetic_order": "none"}, "notes_on_the_results": {"notes": ["The conductivity isn't settled, since the calculation gives its phonons a mean width of 9.3% of their frequencies, which is too wide for the method, whose limit is 8%. That width may be the method's error, since the crystal has stiff bonds, with phonons up to 2832 cm⁻¹, and where such bonds swing, as in a molecular ion, this method can overstate four-phonon scattering. Without four-phonon scattering, whose calculated rates are unsure once they are so high, the mean width would be 4.3%. The fitted force constants give no imaginary phonon.", "The solution itself came to 1.02 W/(m K), as a mean over directions. That and the figures below may be far off, and count as no values. In our tests, crystals that were too anharmonic mostly came out at 0.4 to 0.9 times their measured conductivities, but CuI at 4 times. The force constants were fitted to the forces in 70 randomly displaced supercells, with Born charges found by perturbation theory with r²SCAN.", "By direction, the solution came to 0.82 W/(m K) along a, 1.34 along b and 0.93 along c, and its principal values are 0.78, 0.93 and 1.34. The lowest lies 4° from the normal to b and c.", "The heat capacity is 2.79 MJ/(m³ K). In displacements as large as classical thermal motion's, the cubic forces are 20% of the harmonic ones. The strongest bonds set that figure, which says little of a loosely held atom. Over all the modes, most of which carry little heat, the phonons' widths are on average 9.3% of their frequencies, and would be 4.3% without four-phonon scattering. Four-phonon collisions make 31% of the scattering of those that carry the heat.", "Half of the heat is carried by phonons below 48 cm⁻¹, and nine tenths below 306, in a spectrum that reaches 2832 and whose widest gap runs from 1405 to 2389. Half is carried by free paths of over 4.2 nm, in modes that hold 0.59% of the heat capacity. Half is carried by phonons that are faster than 2.5 km/s, and half by those that live longer than 1.9 ps. These medians follow whichever modes still carry the heat, so more scattering can raise them.", "By frequency, in steps of 100 cm⁻¹ from zero, the shares of the heat are 74, 8, 7, 3, 2 and 3%, with 3% above 600. By branch, counted from the lowest at each wavevector, the first 6 carry 26, 27, 9, 5, 2 and 1%, and the other 162 together 30%.", "These are the 8 modes with the largest shares of the heat on this mesh of 45 wavevectors, each with its number of equivalent wavevectors, its frequency, speed and lifetime, and their joint share: branch 3 at q = (0, 1/5, 0), ×2, 48 cm⁻¹, 5.1 km/s, 2.5 ps, 6.0%; branch 2 at q = (0, 1/5, 0), ×2, 26 cm⁻¹, 3.0 km/s, 6.0 ps, 5.3%; branch 2 at q = (0, 1/5, 1/3), ×4, 43 cm⁻¹, 2.5 km/s, 3.0 ps, 4.7%; branch 1 at q = (0, 0, 1/3), ×2, 35 cm⁻¹, 2.6 km/s, 3.8 ps, 4.1%; branch 4 at q = (0, 0, 1/3), ×2, 59 cm⁻¹, 3.5 km/s, 1.9 ps, 3.9%; branch 1 at q = (0, 1/5, 0), ×2, 24 cm⁻¹, 2.6 km/s, 5.9 ps, 3.8%; branch 1 at q = (1/3, 0, 0), ×2, 36 cm⁻¹, 2.7 km/s, 3.1 ps, 3.6%; branch 2 at q = (1/3, 0, −1/3), ×2, 41 cm⁻¹, 2.6 km/s, 2.9 ps, 3.5%. The modes nearest Γ also stand for the longer waves that the mesh misses, so their shares, and those of the lowest frequencies, depend on the mesh. The four-phonon rates are sampled at random, so the lifetime and share of a mode that is scattered mostly that way can be far off.", "It would be 19% higher without four-phonon scattering, the same with one isotope of each element, and the same by relaxation times. Tunnelling between modes gives 65% of it, or 0.66 W/(m K), which is left out of the shares of the heat above. Our own correction for the longest sound waves, which phono3py's mesh samples poorly, gives 8% of the conductivity. In grains of 100 nm, whose walls scatter every phonon, it is 0.99 W/(m K), or 97% as much. That includes 0.66 W/(m K) of tunnelling, which was calculated again with the walls' scattering added to the modes' widths. Of the heat in those grains, tunnelling aside, half is carried below 48 cm⁻¹ and nine tenths below 315, and the lowest three branches carry 61%. With tunnelling, the conductivity within such a grain is 0.80 W/(m K) along a, 1.31 along b and 0.90 along c. Tunnelling isn't calculated again for the mean values without four-phonon scattering and with one isotope of each element, but is held at 0.66 W/(m K).", "By the fitted force constants, the lowest optical mode at Γ is 60 cm⁻¹, with 51% of its kinetic energy on Ba and 43% on O (12% on O3 and 10% on O4); and the lowest mode of the waves that double the cell, at q = (0, 0, 1/2), is 49 cm⁻¹, moving the atoms mostly along a, with 49% of its kinetic energy on Ba, 28% on O and 13% on P. A mode can be low because its atoms are heavy, so these shares needn't show which atom is held most loosely.", "At 600 K its phonons are strongly damped. Heat then also shifts their frequencies, which is left out, and can change the value by a third or more. The widths and the four-phonon share may be too high, and the conductivity too low, since the crystal has stiff bonds, with phonons up to 2832 cm⁻¹, and where such bonds swing, as in a molecular ion, this method can overstate four-phonon scattering. Hydrogen's zero-point motion is large, and its effect on the force constants is left out. In our test, r²SCAN gave LiH 1.5 times its measured conductivity, and NaH 3 times a pressed pellet's.", "A separate calculation of its harmonic spectrum, by frozen waves, found no imaginary mode at its own wavevectors."]}, "run_times": {"this_property": ["Drawing of randomly displaced supercells: 11 s on 4 vCPUs (Intel Xeon).", "r²SCAN single point, 74 runs: from 13 s (224 atoms, 1 k-point) to 2.1 min (280 atoms, 4 k-points) on 16 vCPUs, summing to 53 min.", "r²SCAN DFPT permittivity and Born charges with their ground state (56 atoms, 16 k-points, further k-points of its own for the field's response): 36 s on 16 vCPUs (AMD EPYC).", "phono3py and FourPhonon, phonon Boltzmann transport with three-phonon scattering and randomly sampled four-phonon processes, after a fit of force constants to given forces (56 atoms, 45 three-phonon q-points): 21 min on 32 vCPUs (Intel Xeon).", "Together these used 26 vCPU-hours."]}}